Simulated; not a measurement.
{"formula": "Sr4Ti3IrO12", "space_group": "P4/m", "property": "electric field gradients and quadrupole couplings", "method": {"name": "r²SCAN", "program": "dft", "known_error": "These runs use the DFT code's usual PAW data, as the ground state did."}, "notes": ["The gradients are for atoms at rest. Vzz is the tensor's principal value of largest size. A coupling is the size of eQVzz/h, for the isotope's tabulated quadrupole moment Q (Stone, IAEA, INDC(NDS)-0833, 2021). A site's number counts its element's sites in the structure's order.", "Spin–orbit coupling is left out, which can move the gradients at and beside Ir. In our tests it moved some heavy elements' by next to nothing, and Bi's in Bi₂Se₃ by over half.", "The gradients are those of the magnetic state, whose order, uneven filling of the orbitals or slight distortion can give a site a gradient or an asymmetry that the structure's symmetry forbids. Where it makes a site's atoms differ, the largest is given. An NQR line leaves out the hyperfine field of that order, which would split it.", "The gradient at Ir depends on how its open d shell is filled, which spin–orbit coupling, left out here, can change. In our tests on four salts of Fe with nearly degenerate d orbitals, the splittings were mostly 1.6 to 3 times too large.", "The remaining notes are on the crystal's structure and ground state.", "The magnetic orders were compared without spin–orbit coupling, which is strong on Ir, and can change which is lowest.", "r²SCAN can choose the wrong magnetic order, or give one to a crystal that really has none."], "caution": "The crystal's structure or ground state is in some doubt; see the notes after the results.", "values": {"sites": {"Sr": {"Vzz_1e21_V_per_m2": 0.75, "asymmetry": 0.2, "isotope": "87Sr", "quadrupole_coupling_size_MHz": 5.54, "highest_NQR_line_MHz": 0.92}, "Ti1": {"Vzz_1e21_V_per_m2": 1.19, "asymmetry": 0.0, "isotope": "49Ti", "quadrupole_coupling_size_MHz": 7.09, "highest_NQR_line_MHz": 1.52}, "Ti2": {"Vzz_1e21_V_per_m2": -1.23, "asymmetry": 0.0, "isotope": "49Ti", "quadrupole_coupling_size_MHz": 7.37, "highest_NQR_line_MHz": 1.58}, "Ti3": {"Vzz_1e21_V_per_m2": 0.49, "asymmetry": 0.0, "isotope": "49Ti", "quadrupole_coupling_size_MHz": 2.9, "highest_NQR_line_MHz": 0.621}, "Ir": {"Vzz_1e21_V_per_m2": -30.4, "asymmetry": 0.0, "Vzz_axis": "along c (towards a neighbouring O)", "isotope": "191Ir", "quadrupole_coupling_size_MHz": 599, "highest_NQR_line_MHz": 300}, "O1": {"Vzz_1e21_V_per_m2": 1.92, "asymmetry": 0.0, "isotope": "17O", "quadrupole_coupling_size_MHz": 1.19, "highest_NQR_line_MHz": 0.357}, "O2": {"Vzz_1e21_V_per_m2": 8.97, "asymmetry": 0.0, "isotope": "17O", "quadrupole_coupling_size_MHz": 5.55, "highest_NQR_line_MHz": 1.67}, "O3": {"Vzz_1e21_V_per_m2": 1.44, "asymmetry": 0.28, "isotope": "17O", "quadrupole_coupling_size_MHz": 0.893, "highest_NQR_line_MHz": 0.264}, "O4": {"Vzz_1e21_V_per_m2": 7.74, "asymmetry": 0.61, "isotope": "17O", "quadrupole_coupling_size_MHz": 4.79, "highest_NQR_line_MHz": 1.35}}}, "structure": {"cell": {"a": 5.506, "c": 7.903}, "sites": [["Sr", "4i", 0, 0.5, 0.2444], ["Ti", "1a", 0, 0, 0], ["Ti", "1b", 0, 0, 0.5], ["Ti", "1c", 0.5, 0.5, 0], ["Ir", "1d", 0.5, 0.5, 0.5], ["O", "2g", 0, 0, 0.2496], ["O", "2h", 0.5, 0.5, 0.2441], ["O", "4j", 0.2306, 0.2676, 0], ["O", "4k", 0.2246, 0.7278, 0.5]], "relaxed_in": "r²SCAN", "starting_structure": "a calculated one from the Open Quantum Materials Database"}, "ground_state": {"method": "r²SCAN", "program": "dft", "energy_above_hull_meV_per_atom": 0, "magnetic_order": "antiferromagnetic"}, "notes_on_the_results": {"notes": ["By Löwdin's projections in the DFT code, Ir's d orbitals hold 6.96 electrons, and dxy + dx²−y² − (dxz + dyz)/2 − dz² is −0.50, with z along the axis of Vzz. These counts move charge from anions to cations, so they compare only between sites with like neighbours, and to about 0.03 electron. A positive imbalance makes Vzz more positive, but uneven p orbitals, which aren't counted, often outweigh it.", "The gradient at Ir is less sure than the known error says.", "The remaining notes are on the crystal's structure and ground state.", "The crystal's relaxation began in space group P-1 with 20 atoms in the primitive cell, and ended within 0.03 Å of the higher symmetry of space group P4/m.", "Without a U, the gap in r²SCAN of a compound with moments on an open d shell can be several times too narrow.", "We don't give the band gap with spin–orbit coupling, which is in doubt."]}, "run_times": {"this_property": ["r²SCAN single point with electric field gradients (40 atoms, 200 k-points, spin-polarised): 7.8 min on 16 vCPUs (Intel Xeon).", "r²SCAN single point (40 atoms, 200 k-points, spin-polarised): 2.4 min on 16 vCPUs (AMD EPYC).", "Together these used 2.7 vCPU-hours."]}}